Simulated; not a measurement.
{"title": "SiCl₂ leaving (*Ge)(*Si)SiCl₂, on Si(100)-(2×1), with one Cl on each dimer atom (after 1 Cl₂)", "sort": "desorption of a product", "process": "chemical etching, by neutral molecules or atoms in a vacuum, with no ions, light or solvent", "equation": "(*Ge)(*Si)SiCl₂ → the surface without it + SiCl₂(g)", "notation": "A star marks an atom that is bound to the rest of the solid, a dot a dangling bond, and (g) one molecule or atom in the gas.", "surface": "Si(100)-(2×1), with one Cl on each dimer atom. Ge took the place of one of the Si atoms that bind the reacting atom to the solid. The surface had already been through (*Ge)(*Si)(*SiCl)SiCl + Cl₂(g) → (*Ge)(*Si)SiCl₂ + *SiCl₂. Each earlier step gave the lowest such product that a search found, whatever its barrier.", "series": [{"series": "A surface atom desorbs with its end groups (the surface: Si(100)-(2×1), with one Cl on each dimer atom; the site: 1; the atom's end groups: Cl₂; the atom's bonds to the solid: 2; the earlier steps: 1 × Cl₂; what leaves with it: Cl₂)", "what_changes": "the atom's replaced neighbours", "here": "1 Ge"}, {"series": "A surface atom desorbs with its end groups (the surface: Si(100)-(2×1), with one X on each dimer atom; the site: 1; the atom's end groups: X₂; the atom's bonds to the solid: 2; the earlier steps: 1 × X₂; the atom's replaced neighbours: 1 Ge; what leaves with it: X₂)", "what_changes": "the halogen X", "here": "Cl"}], "method": {"slab": "The slab was cut from the bulk crystal, with 7 atomic layers and an H-capped back. The lowest 2 layers and their H are held. For this record DFT relaxed all but the 32 held atoms of the slab's 82 (GeSi₅₅H₁₆Cl₁₀), in a periodic cell of 10.87 by 10.87 Å at 90° (1.18 nm²) that is 25 Å high.", "dft": "Plane-wave PAW DFT, with a cutoff of 510 eV (around which the plane waves fade out), a 2×2 mesh of k-points shifted from Γ by 0.5 and 0.5 of a step, Gaussian smearing of 0.01 eV and a dipole correction. Each gas is one molecule in a box, at the same cutoff. Structures were converged on r²SCAN+rVV10's own forces, to 0.03 eV/Å unless a doubt says otherwise, by our optimiser, in which a learned potential only chooses the next point. Each energy is then a single point with a search for lower electronic states, magnetic ones included. The values in HSE06-D3(BJ), rev-vdW-DF2 and RPBE are such single points on r²SCAN+rVV10's structures, and not those methods' own minima or saddles. RPBE has no dispersion term, so can put a state that dispersion binds, as it does a large adsorbed molecule, far too high.", "search": "Paths were searched with the potential PET-MAD (PET-MAD-S 1.6, learned from r²SCAN without spin), with D3(BJ) added. From 2 choices of reacting atoms it relaxed 283 poses with the bonds half made, tried to climb from 5 of them to saddles, and drove the bonds from 30 other starts, and found 8 paths, repeats included. The choices were of these sorts: directly; with its two neighbours drawn together. 5 of the lowest paths were then tried in DFT. A path, or another reaction altogether, may exist. Beside those counts, a second search from 22 new starts, with another learned potential, offered DFT one further path. The lowest product was also sought by a second search, from new starts.", "zero_point_terms": "They are harmonic, from the vibrations of 11 atoms at and around the reacting bonds, with all the others held."}, "known_errors": ["Against seven measured activation energies of eliminations from silanes, halodisilanes and germanes in the gas, r²SCAN+rVV10 with zero-point terms was off by 0.18 eV on average (8%), and missed our mark on the changes between like reactions (0.28 eV off, or about 100% of their mean size). On those molecules ωB97M-V (7%) and CCSD(T) (5%) met our marks. Taking SiF₂, SiCl₂, GeCl₂ or GeBr₂ out of a whole dimer on a perfect (100) terrace needed about twice the energy that their measured desorption temperatures imply (2.1 eV or 93% more, for an assumed prefactor of 10¹⁴ per second), which missed our mark, so a real face probably loses them by another route.", "In a random 44 steps with a whole barrier, a harder search from another seed moved that by a mean 0.04 eV (3%), and lowered no highest saddle by over 0.05 eV, but in two it found only a barrier 0.3 or 0.5 eV (5 or 48%) higher. Of eight with a partial or stray path, it lowered one by 1.05 eV (75% of those barriers' mean). Of 11 with no barrier, it gave a saddle in one. ", "Energies are electronic ones, extrapolated to no smearing, with no zero-point, thermal or entropy terms and no spin–orbit coupling. They hold for this slab and coverage, and the slab's size wasn't varied for this case.", "A surface that earlier steps prepared may not be in its lowest form. "], "doubts": ["Some of these results are doubtful; see the notes after them."], "reacting_bonds": {"mechanism_searched": "The reacting Si atom and its Cl₂ are drawn away from every atom that holds them.", "where_the_product's_search_began": "with its two neighbours drawn together", "bonds_to_break": ["Si49–Si41", "Si49–Ge48"], "pairs_that_the_search_drew_together": ["Si41–Ge48"]}, "outcome": "No path for this step was found, so the barrier is unknown. The search ended thus: “What was to leave only moved into another bond.” The product is the lowest that a separate search with the potential found, relaxed by DFT.", "values": [{"quantity": "barrier", "definition": "No path was found.", "eV": null}, {"quantity": "reaction energy", "definition": "The energy of the products apart less that of the surface before the step. It's negative where the step releases energy. The surface after is the lowest of 2 relaxed forms.", "eV": {"r²SCAN+rVV10": 1.46, "HSE06-D3(BJ)": 1.67, "rev-vdW-DF2": 1.03, "RPBE": -0.43}, "agreement": "The slab's 3 methods with dispersion agree on the sign, and span 0.64 eV, or 44% of r²SCAN+rVV10's value. RPBE, without dispersion, has the opposite sign to r²SCAN+rVV10.", "zero_point_term_to_add_eV": {"r²SCAN+rVV10": -0.09}}], "states": {"about": "All of these are r²SCAN+rVV10's, unless a key names another method. An atom's number is its place in the cell, and a bonded neighbour is any atom within about 1.3 times the sum of the covalent radii, which at a saddle can be a mere contact. Energies count from the surface before the step, with any arriving gas far away. Bader's charges are left out where their basins were doubtful, and on a slab with covalent bonds between like atoms, where their signs can mislead. Löwdin's are on another scale, and are too positive by the electrons that their orbitals miss, as their mean shows. A slab's gap and edges are those of the whole thin slab at its k-points, surface states and underside included, so they aren't the material's own. Those points omit Γ, so they can overstate even the slab's gap, and serve only to compare states. Where a molecule has no bound empty level, its LUMO is a state of its box. The dipole is the whole cell's, and is positive where its positive end is on top.", "in_order": [{"state": "the surface before the step", "is": "a minimum", "energy_eV": 0.0, "lengths_Å": {"Si49–Si41": 2.39, "Si49–Ge48": 2.48, "Si41–Ge48": 3.81}, "bonded_neighbours_Å": {"Si41": "Si37 2.35, Si50 2.36, Si49 2.39, Si34 2.42", "Ge48": "Si33 2.39, Si56 2.43, Si36 2.45, Si49 2.48", "Si49": "Cl81 2.08, Cl73 2.13, Si41 2.39, Ge48 2.48"}, "loewdin_charges_e": {"Si41": 0.01, "Ge48": -0.14, "Si49": 0.68, "mean of all atoms": 0.04}, "gap_eV": {"r²SCAN+rVV10": 1.48, "HSE06-D3(BJ)": 1.93}, "band_edges_from_the_vacuum_eV": {"r²SCAN+rVV10": {"highest_filled": -6.11, "lowest_empty": -4.63}, "HSE06-D3(BJ)": {"highest_filled": -6.44, "lowest_empty": -4.51}}, "dipole_e_Å": -0.62}, {"state": "the surface after the step", "is": "a minimum", "lengths_Å": {"Si41–Ge48": 3.08}, "bonded_neighbours_Å": {"Si41": "Si37 2.35, Si34 2.37, Si50 2.46", "Ge48": "Si36 2.41, Si33 2.42, Si56 2.53"}, "loewdin_charges_e": {"Si41": 0.04, "Ge48": -0.06, "mean of all atoms": 0.04}, "gap_eV": {"r²SCAN+rVV10": 0.94, "HSE06-D3(BJ)": 1.35}, "band_edges_from_the_vacuum_eV": {"r²SCAN+rVV10": {"highest_filled": -6.24, "lowest_empty": -5.3}, "HSE06-D3(BJ)": {"highest_filled": -6.57, "lowest_empty": -5.22}}, "dipole_e_Å": -0.62}, {"state": "the leaving gas", "is": "a molecule of SiCl₂", "bonded_neighbours_Å": {"Si49": "Cl81 2.08, Cl73 2.08"}, "loewdin_charges_e": {"Si49": 0.6, "mean of all atoms": 0.06}, "homo_lumo_gap_eV": {"r²SCAN+rVV10": 3.3, "HSE06-D3(BJ)": 4.12}}]}, "structures": {"about": "Positions in Å of the reacting groups and the atoms that hold them, with the vacuum along +z. The minima and saddles are r²SCAN+rVV10's. The slab is periodic in its plane, so two bonded atoms may be printed a cell apart.", "the surface before the step": "Si33 -0.04 5.44 12.38; Si34 2.76 8.13 12.51; Si36 2.70 2.83 12.33; Si37 5.42 5.39 12.26; Si41 4.21 6.69 13.80; Ge48 1.34 4.17 13.87; Si49 2.60 5.76 15.30; Si50 6.04 7.60 14.97; Si56 0.46 2.21 15.00; Cl73 2.50 7.77 15.97; Cl81 1.95 5.02 17.13", "the surface after the step": "Si33 0.00 5.46 12.43; Si34 2.71 8.14 12.44; Si36 2.77 2.78 12.25; Si37 5.37 5.39 12.26; Si41 3.87 6.50 13.69; Ge48 1.68 4.33 13.74; Si50 5.74 7.49 14.93; Si56 0.65 2.38 14.96"}, "notes_on_the_results": {"doubts": ["The layer is crowded, with a Cl of the reacting atom 3.02 Å from another atom's, and the energies include that strain or its relief."]}, "run_times": ["r²SCAN+rVV10 relaxation, with the learned potential PET-MAD choosing the steps, 12 runs (79 to 82 atoms): 30 to 221 s each on 16 vCPUs (AMD EPYC, Intel Xeon).", "r²SCAN+rVV10 single point, with a search for lower electronic states, 14 runs (79 to 82 atoms): 65 to 342 s each on 16 vCPUs (AMD EPYC, Intel Xeon).", "search for the lowest product with the learned potential PET-MAD and D3(BJ), 2 runs (82 atoms): 77 to 434 s each on 16 vCPUs (AMD EPYC).", "r²SCAN+rVV10 relaxation of a molecule in the DFT code, with the learned potential PET-MAD choosing the steps, 2 runs (2 to 3 atoms): 10 to 17 s each on 8 vCPUs (AMD EPYC).", "r²SCAN+rVV10 single point of a molecule in the DFT code, with a search for lower electronic states, 2 runs (2 to 3 atoms): 13 to 35 s each on 8 vCPUs (AMD EPYC, Intel Xeon).", "relaxations with the learned potential PET-MAD and D3(BJ) (82 atoms): 174 s on 8 vCPUs (AMD EPYC).", "search for the step's paths with the learned potential PET-MAD and D3(BJ), 2 runs (82 atoms): 1,051 to 1,963 s each on 16 vCPUs (AMD EPYC, Intel Xeon).", "starts for a second search with the learned potential PET-MAD and D3(BJ), 2 runs (82 atoms): 154 to 243 s each on 8 vCPUs (AMD EPYC).", "searches for saddles and their ends with a learned potential, and not DFT, 2 runs (82 atoms): 35 to 59 s each on one shared H100.", "single points on a second search's paths with the learned potential PET-MAD and D3(BJ), 2 runs (82 atoms): 24 to 27 s each on 4 vCPUs (AMD EPYC).", "r²SCAN+rVV10 search for saddles and their ends in the DFT code, with the learned potential PET-MAD choosing the steps, 2 runs (82 atoms): 3,543 to 10,883 s each on 16 vCPUs (AMD EPYC, Intel Xeon).", "first guesses at the step's saddles with the learned potential PET-MAD and D3(BJ) (82 atoms): 225 s on 16 vCPUs (AMD EPYC).", "relaxations with a learned potential, and not DFT (79 atoms): 5 s on one shared H100.", "checks of the proposed structures with the learned potential PET-MAD and D3(BJ) (82 atoms): 20 s on 8 vCPUs (AMD EPYC).", "rev-vdW-DF2 single point of a molecule in the DFT code, with a search for lower electronic states (3 atoms): 22 s on 8 vCPUs (Intel Xeon).", "RPBE single point of a molecule in the DFT code, with a search for lower electronic states (3 atoms): 11 s on 8 vCPUs (Intel Xeon).", "HSE06-D3(BJ) single point of a molecule in the DFT code, with a search for lower electronic states (3 atoms): 22 s on 8 vCPUs (Intel Xeon).", "rev-vdW-DF2 single point, with a search for lower electronic states, 4 runs (79 to 82 atoms): 40 to 134 s each on 16 vCPUs (AMD EPYC, Intel Xeon).", "RPBE single point, with a search for lower electronic states, 4 runs (79 to 82 atoms): 44 to 466 s each on 16 vCPUs (AMD EPYC, Intel Xeon).", "HSE06-D3(BJ) single point, with a search for lower electronic states, 2 runs (82 atoms): 13 to 15 s each on one H200.", "HSE06-D3(BJ) single point, with a search for lower electronic states, 2 runs (79 atoms): 210 to 491 s each on 16 vCPUs (AMD EPYC, Intel Xeon).", "r²SCAN+rVV10 force constants by finite differences in the DFT code, 4 runs (79 to 82 atoms): 253 to 911 s each on 16 vCPUs (AMD EPYC, Intel Xeon).", "r²SCAN+rVV10 force constants by finite differences in the DFT code (3 atoms): 66 s on 8 vCPUs (Intel Xeon)."]}